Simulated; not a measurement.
{"formula": "Y5SnTe4", "space_group": "I4/m", "property": "electric field gradients and quadrupole couplings", "method": {"name": "r²SCAN+rVV10", "program": "dft", "known_error": "In our tests on 74 crystals, 83 quadrupole couplings of various elements lay typically 10% from the measured ones, and within 25% four times in five, though small ones can be far off."}, "notes": ["The gradients are for atoms at rest. Vzz is the tensor's principal value of largest size. A site's number counts its element's sites in the structure's order.", "Spin–orbit coupling is left out, which can move the gradients at and beside Sn and Te. In our tests it moved some heavy elements' by next to nothing, and Bi's in Bi₂Se₃ by over half."], "caution": "Some of these results are doubtful; see the notes after them.", "values": {"sites": {"Y1": {"Vzz_1e21_V_per_m2": -6.55, "asymmetry": 0.0}, "Y2": {"Vzz_1e21_V_per_m2": -3.38, "asymmetry": 0.14}, "Sn": {"Vzz_1e21_V_per_m2": 4.38, "asymmetry": 0.0, "Vzz_axis": "along c (towards a neighbouring Y)"}, "Te": {"Vzz_1e21_V_per_m2": 2.15, "asymmetry": 0.11}}}, "structure": {"cell": {"a": 9.751, "c": 6.15}, "sites": [["Y", "2a", 0, 0, 0], ["Y", "8h", 0.2098, 0.4009, 0], ["Sn", "2b", 0, 0, 0.5], ["Te", "8h", 0.0967, 0.697, 0]], "relaxed_in": "r²SCAN+rVV10", "starting_structure": "a calculated one from the Alexandria database"}, "ground_state": {"method": "r²SCAN+rVV10", "program": "dft", "energy_above_hull_meV_per_atom": 4, "magnetic_order": "none"}, "notes_on_the_results": {"notes": ["By Löwdin's projections, Sn's p orbital along the axis of Vzz holds 1.12 electrons, and the two across it 1.16 each on average. These counts move charge from anions to cations, so they compare only between sites with like neighbours, and to about 0.03 electron. In our tests an imbalance of under 0.2 electron followed the gradient poorly.", "At Y1, Y2 and Te, a coarser mesh of k-points may change the gradient by up to a quarter, or by 0.04 × 10²¹ V/m² where it is small."]}, "run_times": {"this_property": ["r²SCAN+rVV10 single point with electric field gradients, 2 runs (10 atoms): 18 s (768 k-points) and 27 s (1,296 k-points) on 16 vCPUs.", "r²SCAN+rVV10 single point (10 atoms, 320 k-points): 14 s on 16 vCPUs (AMD EPYC).", "Together these used 16 vCPU-minutes."]}}